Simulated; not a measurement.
{"step": "Mo(NH2)F3* → Mo(HF)(NH)F2*", "face": "β-Mo₂N(001)", "about": "Part of a network of reactions for the thermal atomic layer deposition of Mo2N on itself. The slab was cut from the crystal at rev-vdW-DF2's lattice (a = 4.244, c = 7.987 Å), and is 10.3 Å thick, with its lowest 67% of atoms held and Mo and N outermost. In rev-vdW-DF2 it had the lowest surface energy of 12 endings with the film's own formula, of 8 low-index faces that aren't polar, each in its smallest cell. In rev-vdW-DF2's tests of this slab with Cl, CO and an adatom, a finer k-mesh than the energies' moved an energy of adsorption by up to 0.03 eV (1.3%), a wider cell (where the site was the same) by 0.01 eV (0.4%), and more held layers by 0.01 eV (0.6%), where the percentages are of those energies' mean size. In rev-vdW-DF2 3.5% of the bulk crystal's phonon modes are imaginary, down to 125i cm⁻¹, so it may distort, though this slab didn't. By that functional's static energies this ending would take up more N wherever the film is stable, so a lone fragment here binds to a face that would probably be partly covered. Vibrations are taken on a rigid slab, so by the reduced mass the stretch of a bond to one of its N, other than H's, can be a quarter or more too low. The film is taken to be this form of the crystal, though it may grow in another, or be amorphous.", "method": "Plane-wave PAW DFT in our DFT code. rev-vdW-DF2 made the structures and vibrations, from starts that learned potentials proposed, and r²SCAN+rVV10, optB88-vdW and RPBE are single points on those structures. optB88-vdW is close kin to rev-vdW-DF2, so their agreement shows little, and RPBE has no dispersion, so it binds large fragments too weakly. A star marks what is adsorbed. Each fragment is alone in its cell on a clean face, where a film that grows is crowded and rough. Energies are electronic, with no zero-point energy unless they say so. The slab is Mo72N36, with its lowest 72 atoms held, in a cell of 1.08 nm² by 27.5 Å, with a dipole correction. Its k-mesh is 2×2 shifted for structures and 3×3 shifted for energies, which are extrapolated from a Gaussian smearing of 0.2 eV. Each energy had a search for lower electronic states. rev-vdW-DF2's also tested for a magnet, and the other methods have spin only where it found one. Wavenumbers are with the slab held still, so by the reduced mass the stretch of a bond to one of its atoms is too low, by up to about half where that atom is much the lighter. Reactants and products are each at their lowest found, and apart, from runs that aren't among those timed here. Atoms count as bonded within 1.22 times the sum of their covalent radii plus 0.1 Å, and hollows of different stacking aren't told apart.", "search": "The learned potential PET-MAD began 18 scans and 40 guesses with the bonds half made, and refined the lowest, which it also tried at 24 other places. Another learned potential climbed from 32 copies of the lowest tops. DFT tried 2 of the lowest paths, and a lower one may exist. Moves between sites and conformers are taken to be faster than the step. One calculator jumped between all these structures, which is the likely cause of any warning on its trajectory's energy.", "known_errors": ["Against 15 barriers of small molecules on Ru, Rh, Ir and NiAl, derived from measurements (three are those of functionals that match molecular beams, one of them RPBE), the mean absolute error was 0.41 eV (46% of the mean size) in rev-vdW-DF2, 0.50 (55%) in r²SCAN+rVV10, 0.35 (39%) in optB88-vdW and 0.16 (18%) in RPBE. On average rev-vdW-DF2 put the 7 from the gas 0.56 eV (77%) too low, the 5 splittings on the surface 0.29 eV (31%) too low and the 3 recombinations 0.28 eV (22%) too high. In rev-vdW-DF2, 29 differences between them of over 0.2 eV (0.87 on average) were 58% off, and 86% had the right sign. So rev-vdW-DF2 missed our pass mark (0.2 eV and 25%, with differences under 50% off and 85% right in sign). RPBE met it. Trends between faces are barely tested. No measured case had a halogen, a precursor or a large ligand, or was on Mo or a silicide.", "In all 26 whole reactions that were checked against tabulated enthalpies (of metal halides, carbonyls and RuO₄), all four methods put the way from the gaseous precursor to the film too far uphill, by a mean 1.6 to 1.9 eV a molecule (47% to 57% of the mean size). Their spread doesn't show this error, and how it's shared among the steps is unknown.", "A random 162 steps were searched again on PET-MAD alone, about three times as hard and from another seed. In rev-vdW-DF2 its top was over 0.1 eV lower (about 14% of a typical barrier) in 24, and that much higher in 11. Only 10 of the lower ones were converged saddles that lead to the products, and those were at most 0.5 eV lower.", "As a test of the program alone, VASP made r²SCAN+rVV10 single points on the same structures for 1099 steps of smaller fragments without spin. Its barriers differed from our DFT code's by a mean 0.004 eV (0.6% of their mean size), and by at most 0.03."], "outcome": "On the lowest proposed path DFT couldn't converge this step's saddle, so the barrier is only an estimate, which may be too high or too low. The top is no stationary point: DFT relaxed it with its reacting coordinates held where PET-MAD's path was highest, and with springs on any other bond within the adsorbate that was about to part. ", "reaction_energy_eV": {"rev-vdW-DF2": 2.11, "r²SCAN+rVV10": 2.48, "optB88-vdW": 2.17, "RPBE": 1.99, "range": "0.49 eV, 22% of their mean size (0.37 eV without RPBE)", "signs": "agree"}, "in_rev-vdW-DF2": {"apart": {"Mo(NH2)F3*": "Mo to 4 Mo; F to 1 Mo (×3); N to 1 Mo", "Mo(HF)(NH)F2*": "Mo to 4 Mo and 1 N; F to 1 Mo; N to 2 Mo"}, "at_the_top": {"bonds_to_the_slab_Å": {"Mo1–Mo(s)": [2.53, 2.71, 2.81, 2.93], "F2–Mo(s)": [2.05], "F3–Mo(s)": [2.12], "N5–Mo(s)": [2.04]}, "own_bonds_Å": {"Mo1–F2": 2.27, "Mo1–F3": 2.04, "Mo1–F4": 2.43, "Mo1–N5": 1.88, "F4–H6": 0.95, "N5–H7": 1.02}, "bader_charge_e": -1.05, "bader_charges_e": {"Mo1": 1.18, "F2": -0.69, "F3": -0.69, "F4": -0.72, "N5": -1.18, "H6": 0.68, "H7": 0.38}, "work_function_eV": {"clean": 4.15, "with_it": 4.29}, "d_band_centre_of_the_bonded_atoms_when_clean_eV": -0.3, "largest_move_of_a_slab_atom_Å": 0.17, "structure_Å": "Mo1 0.00 0.00 1.59; F2 1.51 1.68 1.83; F3 -1.30 1.55 1.89; F4 -0.75 -1.11 3.61; N5 1.34 -1.30 1.85; H6 -0.51 -1.81 3.00; H7 1.88 -1.62 2.65; Mo(s) 1.60 1.66 -0.22; Mo(s) -1.28 -1.23 -0.21; Mo(s) -1.34 1.68 -0.23; Mo(s) 1.63 -1.27 -0.18"}}, "doubts": ["Some of these results are doubtful; see the notes after them."], "notes_on_the_results": {"doubts": ["Mo(NH2)F3* has a moment in r²SCAN+rVV10 that differs from rev-vdW-DF2's by over 2 μB, so that energy may include the slab's own magnetism."]}, "run_times": ["a search for a fragment's poses with the learned potential PET-MAD (115 atoms): 1,162 s on 16 vCPUs (Intel Xeon).", "a search for a step's saddles with the learned potential PET-MAD (115 atoms): 1,540 s on 16 vCPUs (AMD EPYC).", "rev-vdW-DF2 search for a saddle and its ends in our DFT code, with the learned potential PET-MAD choosing the steps, 2 runs (115 atoms): 1,331 to 3,847 s each on 16 vCPUs (Intel Xeon).", "rev-vdW-DF2 relaxation of a slab in our DFT code (108 atoms): 56 s on 16 vCPUs (AMD EPYC).", "rev-vdW-DF2 single point on a slab in our DFT code, with a search for lower electronic states, 3 runs (108 to 115 atoms): 31 to 1,487 s each on 16 vCPUs (AMD EPYC, Intel Xeon).", "r²SCAN+rVV10 single point on a slab in our DFT code, with a search for lower electronic states, 2 runs (108 to 115 atoms): 188 to 227 s each on 16 vCPUs (AMD EPYC).", "optB88-vdW single point on a slab in our DFT code, with a search for lower electronic states, 2 runs (108 to 115 atoms): 95 to 146 s each on 16 vCPUs (Intel Xeon).", "RPBE single point on a slab in our DFT code, with a search for lower electronic states, 2 runs (108 to 115 atoms): 84 to 122 s each on 16 vCPUs (AMD EPYC, Intel Xeon).", "searches for saddles and their ends with a learned potential, and not DFT (115 atoms): 48 s on one shared H100.", "rev-vdW-DF2 force constants of an adsorbate by finite differences in our DFT code, 2 runs (115 atoms): 469 to 543 s each on 16 vCPUs (AMD EPYC)."]}